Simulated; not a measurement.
{"formula": "Zn(NH3)CO3", "space_group": "Pna2_1", "property": "electric field gradients and quadrupole couplings", "method": {"name": "r²SCAN+rVV10", "program": "dft", "known_error": "In our tests on 74 crystals, 83 quadrupole couplings of various elements lay typically 10% from the measured ones, and within 25% four times in five, though small ones can be far off."}, "notes": ["The gradients are for atoms at rest. Vzz is the tensor's principal value of largest size. A coupling is the size of eQVzz/h, for the isotope's tabulated quadrupole moment Q (Stone, IAEA, INDC(NDS)-0833, 2021). A site's number counts its element's sites in the structure's order.", "Our tests had no ²H, and no ¹⁴N in a molecule. Where water or a CH₃, NH₃ or NH₄ group turns, a measured coupling is an average, and can be far smaller.", "The remaining notes are on the crystal's structure and ground state.", "The gap in r²SCAN+rVV10 is typically 20 to 30% too narrow, by our tests."], "caution": "Some of these results are doubtful; see the notes after them.", "structure": {"cell": {"a": 9.197, "b": 7.544, "c": 5.256}, "sites": [["Zn", "4a", 0.1426, 0.1825, 0], ["C", "4a", 0.122, 0.8616, 0.2578], ["O", "4a", 0.0148, 0.1065, 0.7241], ["O", "4a", 0.1606, 0.7188, 0.3731], ["O", "4a", 0.218, 0.9687, 0.1745], ["N", "4a", 0.0607, 0.3455, 0.2605], ["H", "4a", 0.0446, 0.6304, 0.7112], ["H", "4a", 0.0612, 0.2818, 0.4321], ["H", "4a", 0.11, 0.4654, 0.2861]], "relaxed_in": "r²SCAN+rVV10", "starting_structure": "a calculated one from the Materials Project"}, "values": {"sites": {"Zn": {"Vzz_1e21_V_per_m2": 4.22, "asymmetry": 0.84, "isotope": "67Zn", "quadrupole_coupling_size_MHz": 12.4, "highest_NQR_line_MHz": 3.38}, "C": {"Vzz_1e21_V_per_m2": 2.92, "asymmetry": 0.11}, "O1": {"Vzz_1e21_V_per_m2": 12.3, "asymmetry": 0.73, "isotope": "17O", "quadrupole_coupling_size_MHz": 7.61, "highest_NQR_line_MHz": 2.11}, "O2": {"Vzz_1e21_V_per_m2": 12.0, "asymmetry": 0.64, "isotope": "17O", "quadrupole_coupling_size_MHz": 7.45, "highest_NQR_line_MHz": 2.09}, "O3": {"Vzz_1e21_V_per_m2": 11.3, "asymmetry": 0.67, "isotope": "17O", "quadrupole_coupling_size_MHz": 6.99, "highest_NQR_line_MHz": 1.95}, "N": {"Vzz_1e21_V_per_m2": -4.22, "asymmetry": 0.04, "Vzz_axis": "at 66° to the line to its nearest atom, an H", "isotope": "14N", "quadrupole_coupling_size_MHz": 2.09, "highest_NQR_line_MHz": 1.58}, "H1": {"Vzz_1e21_V_per_m2": 3.41, "asymmetry": 0.09, "isotope": "2H", "quadrupole_coupling_size_MHz": 0.235, "highest_NQR_line_MHz": 0.182}, "H2": {"Vzz_1e21_V_per_m2": 3.25, "asymmetry": 0.06, "isotope": "2H", "quadrupole_coupling_size_MHz": 0.224, "highest_NQR_line_MHz": 0.172}, "H3": {"Vzz_1e21_V_per_m2": 3.26, "asymmetry": 0.07, "isotope": "2H", "quadrupole_coupling_size_MHz": 0.225, "highest_NQR_line_MHz": 0.173}}}, "ground_state": {"method": "r²SCAN+rVV10", "program": "dft", "energy_above_hull_meV_per_atom": 3, "magnetic_order": "none"}, "notes_on_the_results": {"notes": ["Among the atoms of N, Vzz lies along 4 different directions.", "By Löwdin's projections, N's p orbital along the axis of Vzz holds 1.71 electrons, and the two across it 1.37 each on average. These counts move charge from anions to cations, so they compare only between sites with like neighbours, and to about 0.03 electron. In our tests such counts followed large changes of a gradient, but not always those of about 10%.", "Where the asymmetry is near 1, Vzz's sign and axis say little."]}, "run_times": {"this_property": ["r²SCAN+rVV10 single point with electric field gradients (36 atoms, 120 k-points): 18 s on 16 vCPUs (AMD EPYC).", "r²SCAN+rVV10 single point (36 atoms, 120 k-points): 29 s on 16 vCPUs (AMD EPYC).", "Together these used 13 vCPU-minutes."]}}